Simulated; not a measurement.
{"material": "amorphous SiO₂/largely crystalline HfO₂ with an oxide layer of 75% Nb and 25% B", "family": "dipole layers between amorphous silica and largely crystalline hafnia", "design": {"dopant": "Nb", "codopant": "B", "share": 25}, "added_cations_1e14_per_cm2": {"B": 1.81, "Nb": 5.44}, "method": "Learned potentials made this structure. NEP89 quenched the two films, and PET-MAD relaxed them, and then, with every mass set to 25 u, melted the middle of the stack at 5000 K, held it at 3200 K for 4.5 ps, cooled it to 1400 K in 9 ps and then to 100 K, and relaxed it. r²SCAN at 500 eV (PAW, Γ point, dipole correction) then relaxed it for up to 12 steps, towards 0.12 eV/Å. Atoms tagged 0 stayed where the potentials put them, and those tagged 2 moved as one body. The undoped stacks' and crystalline oxides' values were calculated beforehand in the DFT code, with the same PAW files. A threshold shift is the vacuum step of a blank, which is the same stack with a layer of HfO₂, less this stack's.", "check_against_measurements": "This method missed its check: for six elements, differences between mean shifts were 0.32 V off, where 0.25 was allowed and predicting no change gives 0.44. That supports a large change's direction, and not its size. The other quantities are unchecked. No measured shift was compared for B. No measured shift was compared for Nb.", "limits": "There is no silicon channel, gate metal or fixed charge, and the layer was put at the interface by hand. The potentials have no explicit long-range electrostatics. PET-MAD's energies favour large dipoles more than r²SCAN's do, so it probably exaggerates differences between layers. The slab's free faces can set its gap. The melt's height is fixed by an assumed volume for each oxide, which the added thickness mostly repeats.", "note": "This is one small glass. Its step scatters from glass to glass by 0.6 to 1.2 V, depending on the layer, so only the mean of many is a prediction. A state's shares are as the DFT code divides it among the atoms, and another division would give other shares.", "zero_of_the_shifts": "The blank only adds HfO₂ to HfO₂, which should shift nothing, yet its vacuum step lies 0.26 ± 0.05 V from that of the stack with no layer, for an unknown cause. So the zero of these shifts is unsure by about that much, and those from the blank were mostly more negative than the measured ones. This layer's mean shift is negative from the blank and positive from the stack with no layer, so the calculation doesn't show which way it moves a threshold.", "threshold_shift_of_all_cells_V": {"mean": -0.247, "standard_error": 0.063, "cells": 122, "mean_from_the_stack_with_no_layer": 0.011}, "r2SCAN": {"vacuum_step_hafnia_less_silica_eV": -1.712, "slab_gap_eV": 3.109, "highest_filled_state_shares": {"O": 0.94, "Si": 0.0, "Hf": 0.05, "B": 0.0, "Nb": 0.01}, "lowest_empty_state_shares": {"O": 0.29, "Si": 0.0, "Hf": 0.04, "B": 0.0, "Nb": 0.66}, "threshold_shift_V": 0.713, "largest_force_left_eV_per_angstrom": 0.104, "dopants": {"B": {"effective_coordination_number": 2.96, "oxygen_bond_angstrom": 1.375, "share_of_its_oxygens_on_Si": 0.33, "share_of_its_oxygens_on_Hf": 0.5}, "Nb": {"effective_coordination_number": 5.1, "oxygen_bond_angstrom": 1.951, "share_of_its_oxygens_on_Si": 0.25, "share_of_its_oxygens_on_Hf": 0.54}}, "Si_O_Si_bridges": 44, "oxygens_on_one_Si": 9, "O_O_bonds": 0}, "structure_from_the_learned_potentials": {"cell_angstrom": [10.5, 10.5, 30.0], "elements": "O O Si Si Si Si O Si O O O Si O O O O O O O O Si Si Si Si O O O O O O O Si O O O O O O Si O Si O O O Si Si Si Si O O Si Si Si O O O Si O O O O O O Si Si Si O O O O O O Hf O O O Hf O Hf O O Hf Hf O Hf O O O O Hf O Hf Hf O O O O O O O O O O O O O O O O Hf O O Hf Hf O Hf O O O O Hf Hf Hf O Hf Hf Hf Hf O O O O O O Hf O O O O Hf Hf O O Hf O O O O O B Nb Nb Nb O O O O O Nb O O O Nb B O O O Nb O O", "tags": "01000011111001110101001001000010001001101101101111101111101100010011000011211122222122212221112211222121211111121222211212121221121122211211212111111111111111111111111111", "positions_angstrom": [[1.488, 1.186, 7.221], [3.573, 1.45, 10.194], [5.208, 3.607, 6.565], [2.001, 6.512, 8.786], [0.108, 1.765, 7.915], [2.524, 10.424, 6.995], [2.889, 5.76, 12.243], [9.068, 0.142, 12.593], [4.045, 3.408, 11.975], [3.337, 1.141, 12.836], [7.32, 4.209, 14.247], [10.142, 4.735, 8.215], [2.964, 9.984, 8.514], [9.434, 8.141, 10.739], [4.713, 9.644, 10.444], [10.408, 0.939, 12.162], [0.076, 7.246, 5.421], [9.607, 9.19, 13.084], [6.92, 10.474, 6.433], [8.318, 0.759, 13.862], [5.449, 0.636, 6.767], [6.545, 5.991, 6.706], [4.283, 4.99, 11.882], [3.738, 6.014, 6.43], [5.057, 3.62, 8.181], [6.787, 3.826, 10.108], [7.717, 6.801, 5.951], [5.443, 2.107, 6.088], [2.614, 6.814, 5.597], [1.752, 9.341, 6.063], [2.414, 7.224, 10.124], [5.653, 4.68, 9.244], [9.348, 0.839, 7.406], [1.266, 7.563, 7.79], [6.777, 8.354, 10.999], [9.539, 5.99, 7.395], [3.376, 6.123, 8.015], [1.664, 10.168, 16.031], [8.263, 4.169, 10.708], [9.103, 8.836, 6.536], [5.379, 8.924, 11.701], [0.156, 1.686, 9.526], [10.342, 3.314, 7.435], [8.557, 0.44, 16.434], [7.071, 5.466, 13.228], [9.23, 7.217, 6.35], [3.102, 2.158, 11.579], [7.415, 1.046, 15.195], [4.65, 5.317, 10.323], [9.127, 4.671, 9.456], [0.089, 2.132, 11.09], [4.172, 0.146, 9.392], [2.714, 7.29, 11.7], [7.987, 5.226, 11.908], [10.067, 6.744, 13.219], [1.394, 8.12, 12.173], [10.26, 8.005, 12.187], [7.96, 9.428, 8.63], [1.572, 2.711, 11.436], [8.242, 10.458, 11.182], [6.523, 4.466, 6.139], [3.907, 4.44, 6.002], [3.986, 0.092, 6.248], [8.089, 9.082, 10.295], [1.427, 7.761, 6.173], [8.323, 10.082, 7.204], [5.5, 5.458, 12.838], [3.672, 9.52, 14.922], [5.176, 6.732, 6.24], [1.083, 5.178, 8.826], [6.45, 5.825, 8.357], [5.37, 0.556, 8.387], [7.436, 7.785, 20.648], [0.36, 5.93, 18.898], [7.48, 4.211, 22.756], [0.438, 8.491, 18.014], [3.842, 9.473, 20.138], [2.504, 3.652, 17.32], [7.48, 7.992, 24.135], [0.485, 6.746, 22.554], [3.98, 4.217, 22.766], [5.73, 5.328, 23.04], [3.978, 7.995, 24.141], [7.747, 4.159, 18.214], [5.73, 0.084, 23.048], [0.48, 4.216, 22.766], [9.23, 1.446, 24.528], [2.636, 8.034, 16.402], [2.229, 1.451, 24.535], [3.98, 2.747, 24.159], [5.73, 1.448, 24.526], [0.544, 7.116, 20.509], [7.583, 4.361, 20.25], [2.042, 2.722, 20.519], [2.23, 9.144, 24.572], [2.23, 3.896, 24.579], [3.888, 4.168, 19.656], [1.613, 0.428, 18.531], [9.226, 3.892, 24.577], [0.483, 9.47, 22.756], [3.972, 1.498, 22.573], [5.202, 7.972, 20.399], [2.228, 6.701, 24.519], [5.855, 5.477, 20.952], [7.478, 1.494, 22.57], [6.064, 1.706, 14.327], [3.68, 1.581, 15.684], [9.196, 5.262, 21.008], [6.759, 7.945, 17.278], [7.421, 0.995, 20.377], [4.118, 1.953, 18.502], [3.968, 6.746, 22.555], [4.459, 3.805, 17.703], [0.482, 7.994, 24.14], [5.732, 9.139, 24.567], [2.23, 0.089, 23.053], [7.48, 9.466, 22.749], [2.774, 6.022, 18.309], [7.285, 9.48, 19.517], [3.978, 9.471, 22.756], [2.228, 1.6, 17.041], [0.48, 2.746, 24.16], [4.137, 2.26, 20.546], [9.231, 6.696, 24.508], [0.567, 1.253, 20.16], [9.23, 5.327, 23.04], [2.23, 5.334, 23.044], [4.05, 6.252, 20.155], [5.369, 0.318, 20.873], [5.733, 3.893, 24.578], [8.595, 2.575, 19.949], [2.482, 7.969, 20.189], [5.728, 6.699, 24.506], [0.482, 1.498, 22.573], [7.48, 2.744, 24.156], [2.122, 5.534, 20.904], [9.295, 0.363, 21.035], [9.229, 9.137, 24.565], [9.648, 0.482, 18.627], [1.67, 4.286, 19.224], [9.231, 0.083, 23.049], [2.398, 0.215, 20.934], [7.478, 6.74, 22.552], [8.844, 2.293, 17.83], [8.406, 5.921, 16.244], [7.684, 2.599, 15.935], [0.232, 2.905, 18.77], [9.368, 8.083, 20.727], [7.562, 6.819, 13.99], [6.932, 3.71, 15.435], [7.004, 6.03, 17.512], [9.28, 7.073, 14.954], [10.332, 10.223, 17.012], [5.564, 9.891, 12.966], [7.665, 6.421, 19.244], [9.548, 8.683, 15.779], [4.171, 7.887, 12.072], [0.432, 6.324, 15.913], [6.403, 9.833, 17.719], [5.25, 5.681, 18.244], [7.012, 1.173, 18.333], [9.235, 3.011, 11.326], [4.544, 0.609, 14.203], [2.672, 9.242, 15.767], [5.982, 4.3, 16.259], [6.095, 2.801, 20.554], [4.661, 9.721, 18.277], [1.368, 6.993, 17.361], [0.225, 1.626, 16.532], [6.282, 10.452, 15.883]]}, "structure_after_r2SCAN": {"cell_angstrom": [10.5, 10.5, 30.0], "elements": "O O Si Si Si Si O Si O O O Si O O O O O O O O Si Si Si Si O O O O O O O Si O O O O O O Si O Si O O O Si Si Si Si O O Si Si Si O O O Si O O O O O O Si Si Si O O O O O O Hf O O O Hf O Hf O O Hf Hf O Hf O O O O Hf O Hf Hf O O O O O O O O O O O O O O O O Hf O O Hf Hf O Hf O O O O Hf Hf Hf O Hf Hf Hf Hf O O O O O O Hf O O O O Hf Hf O O Hf O O O O O B Nb Nb Nb O O O O O Nb O O O Nb B O O O Nb O O", "tags": "01000011111001110101001001000010001001101101101111101111101100010011000011211122222122212221112211222121211111121222211212121221121122211211212111111111111111111111111111", "positions_angstrom": [[1.488, 1.186, 7.221], [3.565, 1.43, 10.198], [5.208, 3.607, 6.565], [2.001, 6.512, 8.786], [0.108, 1.765, 7.915], [2.524, 10.424, 6.995], [2.839, 5.7, 12.221], [9.078, 0.048, 12.485], [4.002, 3.336, 11.994], [3.26, 1.034, 12.804], [7.305, 4.003, 14.024], [10.142, 4.735, 8.215], [2.964, 9.984, 8.514], [9.438, 8.064, 10.665], [4.709, 9.59, 10.396], [10.412, 0.872, 12.106], [0.076, 7.246, 5.421], [9.611, 9.113, 13.003], [6.92, 10.474, 6.433], [8.232, 0.666, 13.672], [5.449, 0.636, 6.767], [6.545, 5.991, 6.706], [4.219, 4.915, 11.862], [3.738, 6.014, 6.43], [5.057, 3.62, 8.181], [6.774, 3.769, 10.061], [7.717, 6.801, 5.951], [5.443, 2.107, 6.088], [2.614, 6.814, 5.597], [1.752, 9.341, 6.063], [2.397, 7.218, 10.127], [5.653, 4.68, 9.244], [9.348, 0.839, 7.406], [1.266, 7.563, 7.79], [6.778, 8.274, 10.942], [9.539, 5.99, 7.395], [3.376, 6.123, 8.015], [1.59, 9.915, 15.807], [8.244, 4.115, 10.661], [9.103, 8.836, 6.536], [5.378, 8.838, 11.625], [0.159, 1.67, 9.519], [10.342, 3.314, 7.435], [8.43, 0.156, 16.192], [6.997, 5.33, 13.124], [9.23, 7.217, 6.35], [3.057, 2.1, 11.579], [7.34, 0.833, 15.006], [4.621, 5.266, 10.322], [9.126, 4.648, 9.444], [0.071, 2.101, 11.077], [4.172, 0.146, 9.392], [2.698, 7.238, 11.699], [7.919, 5.207, 11.805], [9.974, 6.604, 13.063], [1.375, 8.04, 12.201], [10.24, 7.913, 12.122], [7.96, 9.428, 8.63], [1.543, 2.685, 11.445], [8.255, 10.385, 11.09], [6.523, 4.466, 6.139], [3.907, 4.44, 6.002], [3.986, 0.092, 6.248], [8.092, 9.003, 10.24], [1.427, 7.761, 6.173], [8.323, 10.082, 7.204], [5.419, 5.37, 12.829], [3.672, 9.349, 14.848], [5.176, 6.732, 6.24], [1.083, 5.178, 8.826], [6.45, 5.825, 8.357], [5.37, 0.556, 8.387], [7.136, 7.424, 20.338], [0.13, 5.567, 18.569], [7.166, 3.826, 22.433], [0.331, 8.14, 17.87], [3.549, 9.125, 19.816], [2.294, 3.325, 17.045], [7.167, 7.606, 23.812], [0.172, 6.36, 22.231], [3.667, 3.831, 22.443], [5.418, 4.942, 22.716], [3.665, 7.609, 23.818], [7.474, 3.798, 17.937], [5.417, -0.302, 22.725], [0.167, 3.83, 22.442], [8.917, 1.061, 24.205], [2.39, 7.699, 15.976], [1.916, 1.065, 24.212], [3.667, 2.361, 23.836], [5.417, 1.063, 24.202], [0.259, 6.767, 20.163], [7.273, 4.0, 19.945], [1.757, 2.388, 20.253], [1.917, 8.758, 24.249], [1.917, 3.51, 24.256], [3.614, 3.794, 19.303], [1.33, 0.064, 18.258], [8.913, 3.506, 24.254], [0.17, 9.084, 22.432], [3.659, 1.112, 22.249], [4.908, 7.614, 20.052], [1.915, 6.315, 24.196], [5.544, 5.108, 20.643], [7.165, 1.108, 22.247], [5.987, 1.611, 14.197], [3.735, 1.513, 15.65], [8.887, 4.902, 20.687], [6.47, 7.602, 16.956], [7.115, 0.638, 20.059], [3.764, 1.515, 18.283], [3.655, 6.36, 22.232], [4.279, 3.321, 17.342], [0.169, 7.608, 23.817], [5.419, 8.754, 24.244], [1.917, -0.296, 22.73], [7.167, 9.08, 22.426], [2.546, 5.765, 18.038], [6.989, 9.127, 19.19], [3.665, 9.085, 22.433], [2.094, 1.254, 16.829], [0.167, 2.361, 23.837], [3.826, 1.935, 20.277], [8.918, 6.311, 24.184], [0.278, 0.919, 19.92], [8.917, 4.941, 22.716], [1.916, 4.948, 22.721], [3.758, 5.893, 19.856], [5.071, -0.059, 20.567], [5.42, 3.507, 24.255], [8.31, 2.221, 19.685], [2.227, 7.614, 19.955], [5.415, 6.314, 24.183], [0.169, 1.113, 22.25], [7.167, 2.359, 23.833], [1.833, 5.167, 20.59], [8.977, -0.012, 20.73], [8.916, 8.751, 24.242], [9.412, 0.159, 18.393], [1.429, 3.937, 18.912], [8.918, -0.302, 22.726], [2.087, -0.144, 20.627], [7.165, 6.354, 22.229], [8.634, 1.987, 17.587], [8.243, 5.622, 16.076], [7.645, 2.375, 15.707], [-0.031, 2.572, 18.524], [9.061, 7.7, 20.4], [7.458, 6.669, 13.912], [6.829, 3.416, 15.146], [6.727, 5.672, 17.19], [9.196, 6.778, 14.821], [10.208, 9.945, 16.817], [5.56, 9.816, 12.884], [7.327, 6.065, 18.941], [9.502, 8.38, 15.642], [4.174, 7.811, 12.03], [0.256, 5.882, 15.671], [6.132, 9.466, 17.41], [4.976, 5.23, 17.877], [6.749, 0.827, 18.02], [9.214, 2.974, 11.312], [4.507, 0.456, 14.116], [2.574, 8.968, 15.524], [5.816, 3.958, 15.918], [5.798, 2.43, 20.229], [4.378, 9.352, 17.929], [1.194, 6.686, 17.069], [0.082, 1.305, 16.295], [6.163, 10.224, 15.602]]}, "run_times": ["melt and quench of 2 cells with the learned potential PET-MAD, 64 runs (170 atoms): 2,084 to 5,626 s each on 4 vCPUs (AMD EPYC, Intel Xeon).", "r²SCAN relaxation, 126 runs (170 atoms): 123 to 1,141 s each on 16 vCPUs (AMD EPYC, Intel Xeon).", "HSE06 single point, 4 runs (170 atoms): 560 to 1,243 s each on 16 vCPUs (Intel Xeon)."]}